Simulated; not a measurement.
{"formula": "Fe4RhAl5", "space_group": "Pmmm", "property": "magnetic moments under pressure", "method": {"name": "r²SCAN, from cells of slightly less and more volume with the shape and atoms relaxed, at 0 K", "program": "dft", "known_error": "In our tests of r²SCAN on three strongly magnetic metals, the net moment's fall with pressure was within 12% of the measured one in two of them, but three times too small in YFe₂, and in 29 crystals whose d ln m/d ln V was 1 or more, another meta-GGA found no magnetic order in half, and typically differed by a factor of two in the rest."}, "notes": ["The remaining notes are on the crystal's structure and ground state.", "r²SCAN puts the magnetic metals Cr, Fe and Co too low in energy beside many of their compounds, so one that has been made can seem unstable, most of all where that element is among its competing phases.", "r²SCAN can give a metal moments that are too large, or that the real one lacks, and can choose the wrong order."], "values": {"log_moment_slope_with_log_volume": 1.52, "hydrostatic_bulk_modulus_GPa": 140}, "structure": {"cell": {"a": 2.932, "b": 3.152, "c": 13.673}, "sites": [["Fe", "2q", 0, 0, 0.212], ["Fe", "2q", 0, 0, 0.3956], ["Rh", "1a", 0, 0, 0], ["Al", "1h", 0.5, 0.5, 0.5], ["Al", "2t", 0.5, 0.5, 0.1056], ["Al", "2t", 0.5, 0.5, 0.3022]], "relaxed_in": "r²SCAN", "starting_structure": "a calculated one from the Alexandria database"}, "ground_state": {"method": "r²SCAN", "program": "dft", "energy_above_hull_meV_per_atom": 46, "magnetic_order": "antiferromagnetic"}, "notes_on_the_results": {"notes": ["With 2% less and more volume (steps of 0.02 in ln V), and the shape and atoms relaxed, in the same magnetic order, the pressure changes by +2.92 and −2.66 GPa, which is a bulk modulus of 140 GPa. Each 1% of volume changes a by 0.23%, b by 0.60% and c by 0.18%.", "The integral of the spin density's size, which is 0.96 μB per atom, changes by −3.07% when squeezed and by +3.00% when stretched, so d ln m/d ln V is 1.52.", "The remaining notes are on the crystal's structure and ground state.", "The crystal's relaxation began in space group P4/mmm with 10 atoms in the primitive cell, and didn't keep that symmetry."]}, "run_times": {"this_property": ["r²SCAN relaxation in a fixed cell, 6 runs (20 atoms, 336 k-points, spin-polarised): from 41 s (1 step) to 96 s (4 steps) on 16 vCPUs (AMD EPYC), summing to 6.0 min."]}}